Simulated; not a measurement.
{"formula": "Mg2Rh3Al", "space_group": "Cmmm", "property": "electric field gradients and quadrupole couplings", "method": {"name": "r²SCAN", "program": "dft", "known_error": "In our tests on 74 crystals, 83 quadrupole couplings of various elements lay typically 10% from the measured ones, and within 25% four times in five, though small ones can be far off."}, "notes": ["The gradients are for atoms at rest. Vzz is the tensor's principal value of largest size. A coupling is the size of eQVzz/h, for the isotope's tabulated quadrupole moment Q (Stone, IAEA, INDC(NDS)-0833, 2021). A site's number counts its element's sites in the structure's order."], "caution": "Some of these results are doubtful; see the notes after them.", "structure": {"cell": {"a": 4.321, "b": 12.931, "c": 3.037}, "sites": [["Mg", "4i", 0, 0.3314, 0], ["Rh", "2c", 0.5, 0, 0.5], ["Rh", "4j", 0, 0.1589, 0.5], ["Al", "2a", 0, 0, 0]], "relaxed_in": "r²SCAN", "starting_structure": "a calculated one from the Alexandria database"}, "values": {"sites": {"Mg": {"Vzz_1e21_V_per_m2": -0.18, "asymmetry": 0.6, "isotope": "25Mg", "quadrupole_coupling_size_MHz": 0.872, "highest_NQR_line_MHz": 0.246}, "Rh1": {"Vzz_1e21_V_per_m2": 1.3, "asymmetry": 0.29}, "Rh2": {"Vzz_1e21_V_per_m2": -1.21, "asymmetry": 0.57}, "Al": {"Vzz_1e21_V_per_m2": -0.75, "asymmetry": 0.03, "Vzz_axis": "along b", "isotope": "27Al", "quadrupole_coupling_size_MHz": 2.65, "highest_NQR_line_MHz": 0.794}}}, "ground_state": {"method": "r²SCAN", "program": "dft", "energy_above_hull_meV_per_atom": 2, "magnetic_order": "none"}, "notes_on_the_results": {"notes": ["By Löwdin's projections, Al's p orbital along the axis of Vzz holds 0.84 electrons, and the two across it 0.77 each on average. These counts move charge from anions to cations, so they compare only between sites with like neighbours, and to about 0.03 electron. In our tests an imbalance of under 0.2 electron followed the gradient poorly.", "At Mg, Rh1 and Rh2, a coarser mesh of k-points may change the gradient by up to a quarter, or by 0.04 × 10²¹ V/m² where it is small."]}, "run_times": {"this_property": ["r²SCAN single point with electric field gradients (6 atoms, 4,800 k-points): 14 s on 16 vCPUs (AMD EPYC).", "r²SCAN single point with electric field gradients (6 atoms, 2,176 k-points): 25 s on 4 vCPUs (AMD EPYC).", "r²SCAN single point (6 atoms, 1,080 k-points): 21 s on 4 vCPUs (AMD EPYC).", "Together these used 6.8 vCPU-minutes."]}}